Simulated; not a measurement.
{"formula": "HfHCl3", "space_group": "Ima2", "property": "relaxed structure and formation energy", "method": {"name": "r²SCAN+rVV10", "program": "dft", "known_error": "On molecular and organic crystals with hydrogen in our tests, none with a Hubbard U, it put 14 formation energies 0.1 eV per atom below their measured enthalpies, and made volumes 5% too small, on average."}, "notes": ["A learned potential took the relaxation's first steps, and DFT finished it. No distortion of lower symmetry was looked for, except any that an order of spins or orbitals brings, so the crystal may be unstable against one.", "The values with spin–orbit coupling rest on a further run, with no atom moved. All the others leave it out.", "The hull is built from a list of measured and predicted phases of these elements, in the same method. Most of those were relaxed by a learned potential and then loosely by DFT, which in a few left the potential's cell as it was.", "In our tests the cohesive energies of 22 transition metals missed by 0.4 eV per atom on average, and a compound carries its elements' errors in proportion.", "The formation energy leaves out zero-point energy, which matters with so much hydrogen.", "A label such as Cl1 counts that element's sites, in the structure's order.", "The formation energy is relative to hcp Hf, H₂ molecules and Cl₂ molecules.", "Our list of phases has no other structure of this formula, so none was compared.", "The gap of a halide in r²SCAN+rVV10 is typically 25 to 35% too narrow, by our tests."], "values": {"formation_energy_eV_per_atom": -1.581, "energy_above_hull_meV_per_atom": 130, "cohesive_energy_eV_per_atom": 4.17, "band_gap_eV": 4.08, "gap_is_direct": false, "least_direct_gap_eV": 4.33, "density_g_per_cm3": 2.96, "volume_Å3_per_atom": 32.12, "magnetic_order": "none", "formation_energy_with_spin_orbit_eV_per_atom": -1.579, "band_gap_with_spin_orbit_eV": 4.05, "least_direct_gap_with_spin_orbit_eV": 4.29, "dimensions_of_bonding": 1, "is_polar": true, "nearest_neighbours_Å": {"Hf–H": 1.89, "Hf–Cl": 2.33}, "neighbours": {"Hf": "2 H at 1.89 and 1.96 Å (144° apart) and 4 Cl (2 at 2.33, 1 at 2.48 and 1 at 2.56 Å)", "H": "2 Hf at 1.89 and 1.96 Å (129° apart)", "Cl1": "2 Hf at 2.48 and 2.56 Å (87° apart)", "Cl2": "1 Hf at 2.33 Å"}, "shortest_distances_of_other_pairs_Å": {"Hf–Hf": 3.47}, "lowest_mixture_of_other_formulas": [{"formula": "HfCl4", "space_group": "P2/c", "share_of_atoms": 0.75, "formation_energy_eV_per_atom": -2.168, "structure_is_from": "the Materials Project"}, {"formula": "HfH2", "space_group": "I4/mmm", "share_of_atoms": 0.15, "formation_energy_eV_per_atom": -0.56, "structure_is_from": "the Materials Project"}, {"formula": "H2", "space_group": "I4/mmm", "share_of_atoms": 0.1, "formation_energy_eV_per_atom": -0.004, "structure_is_from": "the Materials Project"}], "energy_above_that_mixture_meV_per_atom": 130}, "structure": {"cell": {"a": 7.819, "b": 12.402, "c": 6.624}, "sites": [["Hf", "4b", 0.25, 0.2084, 0], ["H", "4b", 0.25, 0.1867, 0.2938], ["Cl", "4b", 0.25, 0.1107, 0.659], ["Cl", "8c", 0.0256, 0.6431, 0.5513]], "relaxed_in": "r²SCAN+rVV10", "before_relaxation": {"source": "a calculated one from the Alexandria database", "space_group": "Ima2", "cell": {"a": 7.992, "b": 13.658, "c": 6.691}, "sites": [["Hf", "4b", 0.25, 0.2094, 0], ["H", "4b", 0.25, 0.1937, 0.2943], ["Cl", "4b", 0.25, 0.1252, 0.6537], ["Cl", "8c", 0.0133, 0.6406, 0.5519]]}}, "notes_on_the_results": {"notes": ["The strongest bonds, judged by their lengths, form chains, and the shortest contact between those is Cl–Cl at 3.51 Å.", "No moments survive from a start with parallel spins.", "The band gap is indirect, from a point near k = (0.45, 0.05, 0.45) to the zone-boundary point k = (0, 1, 0). The least direct gap lies at a point near k = (0.21, 1, 0). Here k is in the reciprocal axes of the conventional cell."]}, "run_times": {"relaxation_and_ground_state": ["The learned potential PET-MAD, first guess at the structure, which DFT may not use (10 atoms): 16 s on 4 vCPUs (AMD EPYC).", "r²SCAN+rVV10 single point, 2 runs (10 atoms): 38 s (3×3×3 k-mesh) and 1.8 min (32 k-points, spin-polarised) on 4 vCPUs (Intel Xeon).", "r²SCAN+rVV10 relaxation, 2 runs (10 atoms, 32 k-points): 2.1 min (2 steps) and 4.8 min (15 steps) on 4 vCPUs.", "r²SCAN+rVV10 relaxation (10 atoms, 135 k-points, 2 steps): 39 s on 16 vCPUs (Intel Xeon).", "r²SCAN+rVV10 single point with band energies, 2 runs (10 atoms, 32 k-points): 13 s (bands at 59 k-points) and 17 s (bands at 44 k-points) on 16 vCPUs.", "r²SCAN+rVV10 single point with band energies (10 atoms, 32 k-points, bands at 26 k-points): 27 s on 4 vCPUs (AMD EPYC).", "r²SCAN+rVV10+SOC single point with band energies (10 atoms, 3×3×3 k-mesh, bands at 12 k-points): 31 s on 16 vCPUs (AMD EPYC).", "Together these used 67 vCPU-minutes."]}}